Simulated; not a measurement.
{"formula": "ScW3B4", "space_group": "Pmm2", "property": "plasma frequency and Fermi velocity", "method": {"name": "r²SCAN", "program": "The DFT code and BoltzTraP2 26.3.1", "known_error": "In our tests on 28 metals, its plasma frequencies missed the measured ones by 13% in the median and were mostly too high, most of all in the magnets Fe and FeSn, at 1.7 and 2.6 times the measured."}, "notes": ["BoltzTraP2 interpolated the bands from 408 irreducible k-points. The sums over the Fermi surface are at 300 K, without spin–orbit coupling. The plasma frequency is Drude's, unscreened. All electrons are taken to have one mean free path λ, which isn't calculated. Correlations that make electrons heavier are left out."], "structure": {"cell": {"a": 3.109, "b": 3.224, "c": 8.597}, "sites": [["Sc", "1a", 0, 0, 0], ["W", "1b", 0, 0.5, 0.5005], ["W", "1c", 0.5, 0, 0.7013], ["W", "1d", 0.5, 0.5, 0.2194], ["B", "1a", 0, 0, 0.295], ["B", "1b", 0, 0.5, 0.7855], ["B", "1c", 0.5, 0, 0.4159], ["B", "1d", 0.5, 0.5, 0.8963]], "relaxed_in": "r²SCAN", "starting_structure": "a calculated one, made by putting other elements into a structure from the Materials Project or the Crystallography Open Database and relaxing it with the learned potential PET-OMat"}, "values": {"plasma_frequency_eV": 3.5, "rms_fermi_velocity_1e5_m_per_s": 4.94, "resistivity_times_mean_free_path_1e-16_ohm_m2": 21.4, "lowest_plasma_frequency_eV": 2.69, "highest_plasma_frequency_eV": 4.09, "resistivity_times_mean_free_path_along_best_axis_1e-16_ohm_m2": 17.0, "resistivity_times_mean_free_path_along_worst_axis_1e-16_ohm_m2": 30.9}, "ground_state": {"method": "r²SCAN", "program": "dft", "energy_above_hull_meV_per_atom": 66, "magnetic_order": "none"}, "notes_on_the_results": {"notes": ["The plasma frequency is 4.09 eV along c, 3.57 along b and 2.69 along a, with a root mean square of 3.50. On their own k-mesh, these sums have 0.21 states per eV and atom at the Fermi level.", "The resistivity times λ is 17.0 × 10⁻¹⁶ Ω m² along c, 20.4 along b and 30.9 along a, with a harmonic mean of 21.4."]}, "run_times": {"this_property": ["r²SCAN single point with band energies (8 atoms, 486 k-points, bands at 168 k-points): 21 s on 4 vCPUs (AMD EPYC).", "r²SCAN single point with band energies, 2 runs (8 atoms, 486 k-points): 11 s (bands at 320 k-points) and 12 s (bands at 408 k-points) on 16 vCPUs (AMD EPYC).", "BoltzTraP2, band interpolation and Boltzmann transport, 2 runs (8 atoms, 4 bands): 4 s (168 irreducible k-points) and 6 s (408 irreducible k-points) on 4 vCPUs (AMD EPYC).", "Together these used 8.2 vCPU-minutes."]}}